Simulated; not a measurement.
{"formula": "YMg5Pd", "space_group": "Cmcm", "property": "optical response and colour of a metal", "method": {"name": "r²SCAN", "program": "dft", "known_error": "In our tests on 21 metals, its reflectance near 633 nm missed the measured one by 4 percentage points in the median, but by 19 to 28 in copper, TiN and AuAl₂, and in an earlier test by 38 in VN."}, "notes": ["The spectrum is that of independent particles, without local fields or spin–orbit coupling. The free electrons' damping isn't calculated, but taken as 0.1 eV. The transitions between bands are smeared by 0.1 eV, and their lifetimes, which would smooth peaks and dips, are left out.", "A reflectance is a flat surface's at normal incidence, and the colour is that of its mirror reflection in daylight. They and ε are means over polarisations. The film is free-standing and has that mean ε, and the sunlight is AM1.5G. The sphere is far smaller than the wavelength, and a value for a range is a mean over photon energy.", "The lowest plasmon is taken as the first energy at which ε₁ rises through zero with an ε₂ under 2, or under 5 if that zero is sharp. The strongest peak of energy loss can lie far higher. Over 8 eV ε₁ often grazes zero, so the plasmon can be many eV wide, and another zero could have counted. Its energy hasn't been tested against measurement."], "values": {"unscreened_plasma_energy_of_free_electrons_eV": 4.2, "least_unscreened_plasma_energy_over_polarisations_eV": 3.21, "polarisation_of_plasmon_and_onset": "along a", "lowest_plasmon_eV": 11.16, "interband_onset_eV": null, "reflectance_percent": {"450 nm": 71, "550 nm": 72, "633 nm": 73, "650 nm": 74}, "permittivity_at_633_nm": {"ε1": -16, "ε2": 16}, "interband_ε2": {"0.5 eV": 95, "0.75 eV": 89, "1 eV": 59, "1.25 eV": 41, "1.5 eV": 28, "2 eV": 16, "3 eV": 6.3, "5 eV": 2.8}, "plasmonic_quality_−ε1/ε2_at_633_nm": 0.97, "colour_CIELAB": {"L*": 88, "a*": 0, "b*": 1, "C*": 1}, "sunlight_absorbed_by_an_opaque_piece_percent": 25, "daylight_through_a_10_nm_film_percent": 26, "width_of_hyperbolic_range_eV": 0.0, "absorption_of_a_small_sphere_in_water_um2_per_um3": {"400 to 700 nm": 17, "700 to 1350 nm": 2.9}, "mean_interband_ε2_from_800_to_2500_nm": 62}, "structure": {"cell": {"a": 4.49, "b": 10.053, "c": 13.694}, "sites": [["Y", "4c", 0, 0.1142, 0.25], ["Mg", "4a", 0, 0, 0], ["Mg", "8f", 0, 0.2935, 0.5747], ["Mg", "8f", 0, 0.4068, 0.14], ["Pd", "4c", 0, 0.8283, 0.25]], "relaxed_in": "r²SCAN", "starting_structure": "a guess, made by putting other elements into another crystal's structure, and relaxing or resizing it with learned potentials"}, "ground_state": {"method": "r²SCAN", "program": "dft", "energy_above_hull_meV_per_atom": 0, "magnetic_order": "none"}, "notes_on_the_results": {"notes": ["The free electrons' plasma energy is 4.20 eV (5.5 along a, 3.2 along b and 3.4 along c). The plasmon is given for light polarised along a, where the crystal conducts best. With the transitions between bands, the lowest plasmon lies at 11.16 eV, where that polarisation's ε₁ rises through zero and ε₂, with the free electrons' part, is 0.46.", "For light polarised along a, the ε₂ of the transitions between bands is already over 1 at 0.3 eV, the lowest energy that is looked at, so no onset is given. A clear window, in which it stays under 1 just above the plasmon, is looked for only where the plasmon lies under 5 eV.", "At 633 nm, depending on the polarisation, it reflects 73% along a, 78% along b and 69% along c, a contrast of 9 points.", "The absorption of a small sphere of it in water has no strong, clear peak between 0.5 and 5 eV, but rises to 187 μm² per μm³ by 5 eV. The sphere's plasmon needs ε₁ near −3.5 and a small ε₂.", "From 0.3 eV, the lowest energy that is looked at, to 0.65 eV, ε₁ is negative for one polarisation and positive for another. But to count as hyperbolic it has to be larger in size than ε₂ in both, and no such range is 0.05 eV wide. Within that stretch it comes nearest at 0.44 eV, where ε is −120 + 101i along a, 49 + 126i along b and −26 + 114i along c."]}, "run_times": {"this_property": ["r²SCAN single point with independent-particle optics (14 atoms, 240 k-points, 120-point k-mesh for the optics, 189 bands, k·p interpolation between the k-points): 61 s on 16 vCPUs (AMD EPYC)."]}}